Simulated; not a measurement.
{"material": "amorphous Hf₃₉Al₂₆Ba₂₁Y₁₄ oxide", "family": "amorphous high-κ oxides", "design": {"base": "Hf", "second": "Al", "second_percent": 26, "third": "Y", "third_percent": 14, "fourth": "Ba", "fourth_percent": 21, "nitrogen": 0}, "nominal_atomic_percent": {"Al": 10.04, "Ba": 8.11, "Hf": 15.06, "O": 61.39, "Y": 5.41}, "method": "One cell of this glass, which learned potentials quenched from the melt and DFT then relaxed. One cell's values scatter about the glass's. Springs kept the hot anions from pairing. So fast a quench leaves more disorder than a real glass has, and the composition may really crystallise or unmix. VASP then calculated the cells in r²SCAN+rVV10 at one k-point, without spin. A cell counts as relaxed if no force is over 0.15 eV/Å. A learned potential proposes how the ions follow a strain or a field, and directions in which it slides are pinned. That can leave one cell's modulus a fifth too high. The moduli are Voigt's averages, an upper bound. Neighbours are counted within 1.32 times the cation's usual distance to its three nearest anions, and their means are over the cations. The mean bond length averages each kind of bond's median. The formation energy is from the elements' crystals and molecules, whose runs had their own cutoff and k-meshes, with no correction. The electrons' responses are plain r²SCAN's. The spectrum is of independent electrons on a finer mesh, with the empty bands raised by HSE06's shift. Tauc's line is fitted where α is 30,000 to 200,000 per cm, and no gap is given where it ends well below the cells' lowest transitions. The index is at 633 nm, from ε∞ in a finite field, with that spectrum's dispersion.", "check_against_measurements": {"summary": "Against measurements on dense films and bulk glasses of oxides and oxynitrides, this method's mean error, and its root-mean-square error in a change, were: density 1% low and 5% (45 cases); Young's modulus 18% low and 21% (29 cases); index 1% high and 3% (34 cases); dielectric constant κ 3% low and 37% (76 cases); Tauc gap 13% low and 23% (31 cases, and 1 with no value). Over amorphous materials of all sorts, they were 1% high and 2% for 50 bond lengths, and 1% high and 13% for 53 coordination numbers. No formation energy or thermal conductivity was compared.", "properties": {"density": {"bar": "met", "least_change_taken_as_resolved": "12%"}, "Young's modulus": {"bar": "missed, with an error in a change of 21% (23% among films), against a bar of 11% and 64% for predicting no change", "least_change_taken_as_resolved": "26%"}, "refractive index": {"bar": "missed, with an error in a change of 4.1% among films, against a bar of 3.5% and 19% for predicting no change", "least_change_taken_as_resolved": "7%"}, "dielectric constant κ": {"bar": "missed, with an error in a change of 37% (45% among films), against a bar of 15% and 90% for predicting no change", "least_change_taken_as_resolved": "57%"}, "Tauc gap": {"bar": "missed, with an error in a change of 23%, against a bar of 9% and 39% for predicting no change", "least_change_taken_as_resolved": "26%"}, "mean bond length": {"bar": "missed, with an error in a change of 2.7% among films, against a bar of 2% and 22% for predicting no change", "least_change_taken_as_resolved": "4%"}, "mean coordination number": {"bar": "missed, with an error in a change of 13% (15% among films), against a bar of 10% and 69% for predicting no change", "least_change_taken_as_resolved": "17%"}}}, "atoms_in_the_cell": {"Al": 10, "Ba": 8, "Hf": 15, "O": 62, "Y": 6}, "density_g_per_cm3": 6.424, "youngs_modulus_gpa": 92.062, "mean_coordination": 5.923, "mean_bond_length_angstrom": 2.255, "formation_energy_ev_per_atom": -3.544, "static_dielectric_constant": 16.172, "refractive_index": 1.907, "tauc_gap_ev": 5.535, "bulk_modulus_gpa": 80.981, "shear_modulus_gpa": 35.124, "electronic_dielectric_constant": 3.544, "hse06_gap_between_levels_at_gamma_ev": 5.041, "failures": [], "structure_from_the_learned_potential": {"cubic_cell_side_angstrom": 11.333, "positions_angstrom": {"Al": [[3.107, 9.65, 9.678], [9.116, 6.388, 5.457], [2.942, 4.217, 7.461], [5.881, 3.861, 8.996], [3.155, 0.204, 3.839], [5.875, 10.418, 8.456], [5.458, 3.856, 0.772], [9.199, 2.001, 0.634], [0.875, 2.137, 2.311], [2.4, 11.306, 0.937]], "Ba": [[10.697, 9.173, 7.714], [5.243, 8.891, 2.048], [8.535, 4.272, 2.92], [7.298, 9.849, 5.497], [10.443, 4.929, 8.282], [5.294, 5.917, 5.332], [8.036, 9.831, 10.735], [1.056, 8.968, 3.943]], "Hf": [[7.919, 2.822, 5.976], [0.969, 8.028, 11.032], [2.418, 7.094, 8.086], [9.34, 0.275, 2.925], [9.661, 7.852, 2.217], [7.676, 6.376, 11.256], [5.225, 1.741, 6.933], [5.149, 0.947, 10.48], [1.198, 5.556, 5.308], [2.773, 5.617, 2.007], [6.244, 0.977, 2.389], [8.473, 1.45, 8.609], [3.882, 9.067, 6.18], [4.346, 6.405, 10.602], [11.321, 4.654, 0.63]], "O": [[2.831, 10.494, 2.409], [3.019, 7.898, 10.017], [1.996, 2.809, 7.925], [8.45, 4.727, 5.566], [3.088, 4.54, 5.655], [9.621, 0.272, 0.882], [9.597, 2.45, 7.191], [2.775, 10.455, 5.179], [10.718, 9.138, 10.485], [4.85, 0.601, 3.723], [7.984, 7.984, 1.2], [2.337, 7.646, 6.062], [4.224, 5.028, 3.189], [7.167, 9.296, 8.295], [3.353, 5.498, 8.963], [8.022, 1.903, 1.937], [5.996, 2.989, 5.302], [7.178, 3.172, 8.039], [1.495, 5.415, 7.357], [5.103, 8.507, 4.736], [10.4, 3.001, 1.47], [3.458, 1.102, 0.124], [9.135, 6.75, 3.733], [8.902, 2.361, 10.323], [9.798, 9.648, 3.245], [8.896, 1.751, 4.556], [3.737, 7.155, 1.148], [7.442, 10.921, 3.222], [5.325, 2.757, 2.108], [5.682, 2.924, 10.545], [6.037, 7.587, 10.835], [1.643, 6.371, 3.5], [4.686, 3.673, 7.7], [5.983, 11.277, 0.756], [0.32, 3.788, 10.291], [9.626, 11.235, 8.989], [4.63, 7.624, 7.548], [6.855, 4.892, 0.97], [9.657, 5.895, 0.944], [7.923, 7.314, 6.351], [3.612, 1.628, 5.87], [0.676, 7.365, 9.069], [2.333, 1.723, 3.353], [6.062, 5.47, 9.622], [1.385, 0.629, 9.342], [1.468, 3.846, 1.836], [1.019, 1.072, 0.863], [11.128, 1.121, 3.356], [2.53, 9.573, 8.017], [10.79, 6.616, 5.956], [0.226, 3.928, 4.931], [2.002, 9.964, 11.093], [4.238, 1.275, 8.688], [5.055, 10.676, 6.929], [4.737, 10.219, 9.82], [7.224, 0.976, 6.763], [0.33, 0.073, 6.374], [0.172, 8.186, 1.57], [1.343, 6.116, 0.369], [6.784, 0.409, 9.313], [8.563, 6.651, 9.523], [3.97, 4.694, 0.336]], "Y": [[2.209, 0.514, 7.295], [6.834, 7.214, 8.25], [10.998, 1.893, 5.461], [4.011, 3.004, 4.076], [11.182, 11.226, 10.595], [2.099, 2.486, 10.048]]}}, "structure_relaxed_by_dft": {"cubic_cell_side_angstrom": 11.293, "positions_angstrom": {"Al": [[3.076, 9.65, 9.644], [9.105, 6.38, 5.439], [2.905, 4.2, 7.416], [5.845, 3.832, 8.95], [3.165, 0.215, 3.883], [5.884, 10.379, 8.435], [5.445, 3.858, 0.76], [9.187, 2.023, 0.61], [0.868, 2.146, 2.292], [2.385, 11.268, 0.978]], "Ba": [[10.207, 8.796, 7.899], [5.204, 8.885, 2.124], [8.524, 4.276, 2.902], [7.324, 9.861, 5.472], [10.44, 4.797, 8.255], [5.341, 5.872, 5.313], [7.936, 9.848, 10.806], [0.946, 9.028, 4.059]], "Hf": [[7.869, 2.825, 5.953], [0.988, 8.002, 11.04], [2.372, 7.087, 8.066], [9.309, 0.299, 2.889], [9.656, 7.82, 2.18], [7.689, 6.35, 11.184], [5.157, 1.696, 6.875], [5.115, 0.946, 10.444], [1.209, 5.574, 5.275], [2.79, 5.637, 1.993], [6.225, 0.994, 2.391], [8.444, 1.439, 8.57], [3.895, 9.013, 6.181], [4.342, 6.412, 10.539], [0.035, 4.625, 0.62]], "O": [[2.834, 10.454, 2.448], [3.004, 7.891, 9.973], [1.921, 2.779, 7.824], [8.369, 4.751, 5.536], [3.07, 4.532, 5.615], [9.585, 0.292, 0.85], [9.559, 2.439, 7.144], [2.781, 10.389, 5.192], [10.63, 9.071, 10.562], [4.867, 0.576, 3.746], [7.948, 7.925, 1.19], [2.368, 7.584, 6.033], [4.263, 5.049, 3.166], [7.202, 9.279, 8.289], [3.338, 5.48, 8.92], [8.002, 1.919, 1.908], [5.936, 2.975, 5.288], [7.158, 3.176, 8.0], [1.472, 5.396, 7.327], [5.161, 8.467, 4.761], [10.399, 2.99, 1.479], [3.434, 1.097, 0.137], [9.13, 6.744, 3.719], [8.897, 2.402, 10.259], [9.748, 9.621, 3.177], [8.836, 1.771, 4.512], [3.738, 7.176, 1.115], [7.424, 10.877, 3.178], [5.295, 2.759, 2.091], [5.658, 2.917, 10.503], [6.057, 7.578, 10.713], [1.676, 6.392, 3.491], [4.638, 3.634, 7.665], [5.941, 11.246, 0.763], [0.377, 3.734, 10.253], [9.569, 11.174, 8.98], [4.637, 7.597, 7.558], [6.847, 4.889, 0.956], [9.654, 5.87, 0.901], [7.981, 7.354, 6.367], [3.549, 1.565, 5.795], [0.642, 7.313, 9.089], [2.325, 1.704, 3.325], [6.063, 5.44, 9.564], [1.439, 0.536, 9.295], [1.499, 3.853, 1.859], [1.002, 1.065, 0.854], [11.092, 1.12, 3.338], [2.554, 9.501, 7.969], [10.767, 6.626, 5.959], [0.195, 3.964, 4.857], [1.995, 9.921, 11.089], [4.185, 1.299, 8.665], [5.056, 10.646, 6.916], [4.721, 10.196, 9.775], [7.195, 0.977, 6.743], [0.265, 0.044, 6.255], [0.24, 8.128, 1.632], [1.377, 6.087, 0.368], [6.756, 0.431, 9.277], [8.591, 6.666, 9.439], [3.97, 4.705, 0.323]], "Y": [[2.118, 0.429, 7.214], [6.789, 7.2, 8.231], [10.961, 1.916, 5.42], [3.968, 3.024, 4.041], [11.143, 11.163, 10.543], [2.142, 2.428, 9.943]]}}, "run_times": ["melt and quench on the learned potential PET-MAD-S 1.6 (with VASP's single points, to correct its pressure), 6 runs (96 to 101 atoms): 6,519 to 8,023 s each on 4 vCPUs (AMD EPYC).", "r²SCAN+rVV10 relaxation in VASP, 6 runs (96 to 101 atoms): 457 to 1,243 s each on 16 vCPUs (AMD EPYC, Intel Xeon).", "r²SCAN response to a field in VASP, 4 runs (96 to 101 atoms): 1,856 to 2,428 s each on 16 vCPUs (AMD EPYC).", "r²SCAN+rVV10 force constants in VASP, 4 runs (96 to 101 atoms): 488 to 931 s each on 16 vCPUs (AMD EPYC, Intel Xeon).", "r²SCAN+rVV10 elastic constants in VASP, 6 runs (96 to 101 atoms): 874 to 1,588 s each on 16 vCPUs (AMD EPYC).", "HSE06 levels in VASP, 4 runs (96 to 101 atoms): 303 to 387 s each on 16 vCPUs (AMD EPYC).", "r²SCAN optical spectrum in VASP, 4 runs (96 to 101 atoms): 730 to 919 s each on 16 vCPUs (AMD EPYC, Intel Xeon)."]}